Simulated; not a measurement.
{"material": "amorphous SiO₂/largely crystalline HfO₂ with an oxide layer of 75% Ag and 25% Sr", "family": "dipole layers between amorphous silica and largely crystalline hafnia", "design": {"dopant": "Ag", "codopant": "Sr", "share": 25}, "added_cations_1e14_per_cm2": {"Ag": 5.44, "Sr": 1.81}, "method": "Learned potentials made this structure. NEP89 quenched the two films, and PET-MAD relaxed them, and then, with every mass set to 25 u, melted the middle of the stack at 5000 K, held it at 3200 K for 4.5 ps, cooled it to 1400 K in 9 ps and then to 100 K, and relaxed it. r²SCAN at 500 eV (PAW, Γ point, dipole correction) then relaxed it for up to 12 steps, towards 0.12 eV/Å. Atoms tagged 0 stayed where the potentials put them, and those tagged 2 moved as one body. The undoped stacks' and crystalline oxides' values were calculated beforehand in the DFT code, with the same PAW files. A threshold shift is the vacuum step of a blank, which is the same stack with a layer of HfO₂, less this stack's.", "check_against_measurements": "This method missed its check: for six elements, differences between mean shifts were 0.32 V off, where 0.25 was allowed and predicting no change gives 0.44. That supports a large change's direction, and not its size. The other quantities are unchecked. No measured shift was compared for Ag. Measured with Sr alone, in other stacks: the most negative of five caps of unknown dose (Kirsch et al., Applied Physics Letters, 2008), whose shifts were 0.25 to 0.6 V in size (Sivasubramani et al., VLSI Symposium 2007).", "limits": "There is no silicon channel, gate metal or fixed charge, and the layer was put at the interface by hand. The potentials have no explicit long-range electrostatics. PET-MAD's energies favour large dipoles more than r²SCAN's do, so it probably exaggerates differences between layers. The slab's free faces can set its gap. The melt's height is fixed by an assumed volume for each oxide, which the added thickness mostly repeats.", "note": "This is one small glass. Its step scatters from glass to glass by 0.6 to 1.2 V, depending on the layer, so only the mean of many is a prediction. A state's shares are as the DFT code divides it among the atoms, and another division would give other shares.", "zero_of_the_shifts": "The blank only adds HfO₂ to HfO₂, which should shift nothing, yet its vacuum step lies 0.26 ± 0.05 V from that of the stack with no layer, for an unknown cause. So the zero of these shifts is unsure by about that much, and those from the blank were mostly more negative than the measured ones.", "threshold_shift_of_all_cells_V": {"mean": -1.051, "standard_error": 0.075, "cells": 123, "mean_from_the_stack_with_no_layer": -0.787}, "r2SCAN": {"vacuum_step_hafnia_less_silica_eV": -0.509, "slab_gap_eV": 2.328, "highest_filled_state_shares": {"Si": 0.01, "O": 0.44, "Hf": 0.02, "Ag": 0.53, "Sr": 0.0}, "lowest_empty_state_shares": {"Si": 0.04, "O": 0.46, "Hf": 0.04, "Ag": 0.36, "Sr": 0.1}, "threshold_shift_V": -0.758, "largest_force_left_eV_per_angstrom": 0.162, "dopants": {"Ag": {"effective_coordination_number": 2.76, "oxygen_bond_angstrom": 2.266, "share_of_its_oxygens_on_Si": 0.56, "share_of_its_oxygens_on_Hf": 0.67}, "Sr": {"effective_coordination_number": 3.53, "oxygen_bond_angstrom": 2.484, "share_of_its_oxygens_on_Si": 0.29, "share_of_its_oxygens_on_Hf": 0.71}}, "Si_O_Si_bridges": 42, "oxygens_on_one_Si": 12, "O_O_bonds": 0}, "structure_from_the_learned_potentials": {"cell_angstrom": [10.5, 10.5, 29.0], "elements": "Si O Si O O O O O O Si O O Si O O O Si O O O Si O O O Si O O O O O Si O Si Si Si Si Si Si O O O O O Si Si O O O Si O O Si O Si Si O O Si O Si O O O O Si O O O O O Si O O O O Hf O O O O Hf O O Hf O Hf Hf O O O O O Hf O Hf O Hf O Hf Hf Hf O Hf O Hf O Hf O Hf O O Hf O O Hf O Hf O O O O O O Hf Hf Hf Hf O O O O Hf O O O O O O O O O Hf O O O Ag Sr Ag O Ag Ag O O Sr Ag Ag O", "tags": "1101011001111011100000001111101011110001110010010010100110011011100100011222211212221212111121121112121222112221121122111211122112222222111122121111111111111", "positions_angstrom": [[6.958, 6.76, 12.41], [7.13, 2.982, 12.856], [9.562, 9.841, 6.678], [10.389, 8.465, 12.314], [8.583, 8.67, 6.07], [3.885, 1.999, 14.571], [3.111, 1.437, 12.154], [3.155, 3.699, 8.234], [9.185, 4.072, 5.974], [2.865, 6.748, 10.87], [3.683, 0.04, 10.124], [9.853, 2.564, 12.699], [7.978, 8.175, 9.835], [2.905, 9.26, 7.966], [1.231, 6.802, 10.739], [6.058, 3.388, 10.366], [2.818, 9.326, 9.551], [1.441, 1.63, 7.669], [7.373, 2.01, 6.153], [2.531, 6.176, 7.683], [7.741, 3.559, 6.605], [5.068, 5.57, 7.963], [2.299, 7.861, 5.743], [6.284, 1.317, 8.425], [4.096, 0.255, 11.675], [1.282, 2.882, 9.934], [9.596, 8.125, 9.731], [4.511, 3.562, 12.54], [8.047, 0.532, 12.726], [8.574, 0.166, 7.695], [7.247, 0.416, 11.302], [7.752, 3.458, 8.26], [4.22, 7.987, 13.14], [6.973, 2.508, 9.347], [6.001, 3.766, 11.97], [8.403, 2.054, 13.269], [7.122, 0.737, 7.168], [2.515, 6.272, 6.066], [0.587, 4.054, 7.689], [3.787, 9.472, 12.626], [5.675, 0.637, 11.66], [3.432, 5.438, 10.124], [2.121, 0.061, 5.765], [1.067, 1.28, 6.1], [4.64, 3.975, 17.292], [4.037, 5.784, 5.589], [10.129, 0.573, 5.766], [1.309, 9.383, 10.198], [3.575, 5.255, 8.518], [0.416, 9.106, 7.19], [3.533, 7.979, 10.084], [7.108, 8.424, 6.769], [6.257, 5.326, 12.183], [5.492, 5.781, 6.403], [1.964, 9.177, 6.64], [7.465, 9.559, 10.496], [5.767, 7.853, 12.677], [1.657, 3.068, 8.405], [7.347, 8.009, 8.329], [3.369, 2.645, 13.221], [7.599, 7.052, 10.937], [6.373, 9.893, 6.61], [3.276, 6.848, 12.421], [1.948, 3.443, 13.478], [0.305, 8.204, 10.822], [0.985, 2.749, 5.391], [1.237, 5.369, 5.518], [7.88, 1.631, 10.395], [6.233, 7.219, 6.137], [6.572, 4.59, 6.077], [0.334, 4.105, 6.088], [4.317, 2.426, 17.091], [4.401, 4.979, 16.054], [2.407, 8.225, 21.788], [0.644, 3.292, 23.604], [4.156, 7.112, 22.075], [5.902, 5.705, 21.589], [2.494, 7.053, 17.928], [0.417, 3.67, 16.253], [7.66, 0.485, 23.54], [2.263, 0.473, 19.391], [4.152, 3.296, 23.602], [0.651, 0.483, 23.546], [4.15, 1.861, 22.077], [2.47, 9.798, 17.685], [0.656, 7.109, 22.082], [7.664, 2.605, 18.069], [7.648, 3.295, 23.599], [4.043, 1.548, 19.942], [3.793, 4.487, 18.604], [0.639, 1.717, 19.946], [0.568, 9.671, 19.481], [9.399, 4.444, 23.177], [9.389, 1.516, 17.91], [5.897, 7.923, 19.284], [2.395, 0.448, 21.592], [9.224, 10.486, 19.312], [4.028, 7.713, 14.703], [5.756, 0.556, 19.479], [2.398, 4.444, 23.177], [0.4, 2.97, 18.244], [5.9, 2.976, 21.782], [9.51, 5.854, 19.354], [4.149, 5.736, 23.543], [0.646, 1.858, 22.075], [4.163, 8.544, 23.603], [3.504, 8.311, 16.551], [9.0, 4.03, 18.629], [5.901, 4.446, 23.171], [7.656, 8.544, 23.601], [5.907, 8.228, 21.78], [0.36, 2.624, 14.55], [4.62, 9.488, 19.392], [9.399, 5.704, 21.596], [0.672, 8.207, 17.926], [1.378, 1.068, 15.077], [9.409, 9.697, 23.172], [9.41, 8.226, 21.788], [4.283, 6.885, 20.01], [8.798, 2.017, 14.857], [7.323, 9.567, 19.457], [0.661, 8.541, 23.609], [1.953, 1.764, 17.815], [2.566, 5.801, 19.454], [3.195, 1.091, 16.195], [7.652, 1.86, 22.071], [5.909, 9.694, 23.172], [6.532, 1.011, 17.639], [0.922, 4.592, 19.234], [5.904, 0.452, 21.589], [7.647, 5.737, 23.549], [7.656, 7.112, 22.076], [4.153, 0.485, 23.545], [2.397, 2.972, 21.792], [9.405, 0.451, 21.585], [2.393, 5.7, 21.593], [9.339, 9.348, 17.582], [4.42, 10.045, 16.003], [5.483, 7.83, 17.361], [7.684, 6.831, 19.85], [0.65, 5.733, 23.554], [2.408, 9.694, 23.177], [7.564, 1.786, 19.899], [9.398, 2.979, 21.783], [0.679, 7.019, 19.908], [2.216, 4.94, 16.012], [6.799, 9.635, 16.224], [10.39, 10.46, 16.095], [6.267, 4.012, 17.656], [6.092, 4.718, 19.72], [6.124, 5.921, 15.064], [7.872, 6.747, 13.746], [1.377, 8.182, 15.968], [10.232, 7.377, 14.334], [0.454, 1.105, 10.941], [1.1, 4.379, 11.485], [9.884, 6.703, 17.637]]}, "structure_after_r2SCAN": {"cell_angstrom": [10.5, 10.5, 29.0], "elements": "Si O Si O O O O O O Si O O Si O O O Si O O O Si O O O Si O O O O O Si O Si Si Si Si Si Si O O O O O Si Si O O O Si O O Si O Si Si O O Si O Si O O O O Si O O O O O Si O O O O Hf O O O O Hf O O Hf O Hf Hf O O O O O Hf O Hf O Hf O Hf Hf Hf O Hf O Hf O Hf O Hf O O Hf O O Hf O Hf O O O O O O Hf Hf Hf Hf O O O O Hf O O O O O O O O O Hf O O O Ag Sr Ag O Ag Ag O O Sr Ag Ag O", "tags": "1101011001111011100000001111101011110001110010010010100110011011100100011222211212221212111121121112121222112221121122111211122112222222111122121111111111111", "positions_angstrom": [[7.008, 6.912, 12.295], [6.879, 3.051, 12.82], [9.562, 9.841, 6.678], [10.389, 8.535, 12.295], [8.583, 8.67, 6.07], [3.85, 2.513, 14.265], [3.148, 1.538, 11.976], [3.155, 3.699, 8.234], [9.185, 4.072, 5.974], [2.825, 6.767, 10.819], [3.779, 0.056, 10.029], [9.609, 2.774, 12.609], [8.036, 8.267, 9.801], [2.905, 9.26, 7.966], [1.192, 6.867, 10.673], [6.076, 3.484, 10.268], [2.865, 9.344, 9.541], [1.441, 1.63, 7.669], [7.373, 2.01, 6.153], [2.531, 6.176, 7.683], [7.741, 3.559, 6.605], [5.068, 5.57, 7.963], [2.299, 7.861, 5.743], [6.284, 1.317, 8.425], [4.118, 0.317, 11.588], [1.263, 2.909, 9.937], [9.65, 8.291, 9.664], [4.368, 3.861, 12.137], [7.962, 0.686, 12.844], [8.574, 0.166, 7.695], [7.267, 0.482, 11.348], [7.752, 3.458, 8.26], [4.259, 8.049, 12.946], [6.972, 2.517, 9.336], [5.934, 3.943, 11.834], [8.214, 2.286, 13.29], [7.122, 0.737, 7.168], [2.515, 6.272, 6.066], [0.587, 4.054, 7.689], [3.739, 9.535, 12.508], [5.69, 0.676, 11.656], [3.375, 5.444, 10.104], [2.121, 0.061, 5.765], [1.067, 1.28, 6.1], [4.954, 3.964, 16.882], [4.037, 5.784, 5.589], [10.129, 0.573, 5.766], [1.381, 9.45, 10.225], [3.575, 5.255, 8.518], [0.416, 9.106, 7.19], [3.544, 7.972, 10.036], [7.108, 8.424, 6.769], [6.377, 5.439, 12.129], [5.492, 5.781, 6.403], [1.964, 9.177, 6.64], [7.533, 9.622, 10.552], [5.762, 7.973, 12.336], [1.657, 3.068, 8.405], [7.347, 8.009, 8.329], [3.288, 2.912, 12.844], [7.73, 7.082, 10.846], [6.373, 9.893, 6.61], [3.246, 6.899, 12.357], [1.82, 3.629, 12.957], [0.316, 8.304, 10.808], [0.985, 2.749, 5.391], [1.237, 5.369, 5.518], [7.874, 1.686, 10.42], [6.233, 7.219, 6.137], [6.572, 4.59, 6.077], [0.334, 4.105, 6.088], [4.75, 2.366, 16.725], [4.671, 4.918, 15.62], [2.702, 8.438, 21.181], [0.939, 3.504, 22.996], [4.45, 7.324, 21.467], [6.196, 5.917, 20.982], [2.779, 7.274, 17.461], [0.603, 4.013, 15.731], [7.955, 0.697, 22.932], [2.527, 0.776, 18.844], [4.446, 3.508, 22.994], [0.945, 0.695, 22.938], [4.444, 2.073, 21.469], [2.725, 10.122, 17.157], [0.95, 7.321, 21.474], [8.074, 2.672, 17.016], [7.942, 3.507, 22.992], [4.35, 1.734, 19.374], [4.096, 4.553, 18.155], [0.965, 2.022, 19.392], [0.827, 9.971, 18.934], [9.693, 4.657, 22.569], [9.824, 1.674, 17.311], [6.231, 8.144, 18.714], [2.689, 0.661, 20.984], [9.41, 10.724, 18.746], [4.283, 7.733, 14.496], [6.094, 0.819, 18.798], [2.692, 4.656, 22.569], [0.661, 3.216, 17.738], [6.194, 3.188, 21.174], [9.778, 6.005, 18.736], [4.443, 5.948, 22.935], [0.94, 2.07, 21.467], [4.457, 8.756, 22.996], [3.806, 8.585, 16.229], [9.25, 4.197, 17.931], [6.196, 4.658, 22.563], [7.95, 8.757, 22.994], [6.201, 8.441, 21.172], [0.442, 2.827, 14.186], [4.963, 9.72, 18.589], [9.694, 5.917, 20.988], [0.924, 8.436, 17.498], [1.512, 1.288, 14.584], [9.704, 9.909, 22.565], [9.704, 8.438, 21.18], [4.581, 7.117, 19.411], [8.59, 2.464, 14.882], [7.583, 9.757, 18.987], [0.955, 8.754, 23.001], [2.257, 2.102, 17.253], [2.906, 5.95, 18.894], [3.415, 1.278, 15.733], [7.946, 2.073, 21.463], [6.203, 9.906, 22.564], [7.017, 1.012, 16.939], [1.17, 4.847, 18.711], [6.198, 0.664, 20.982], [7.942, 5.949, 22.941], [7.95, 7.324, 21.468], [4.447, 0.697, 22.937], [2.692, 3.185, 21.184], [9.699, 0.664, 20.977], [2.687, 5.912, 20.986], [9.584, 9.492, 17.068], [4.648, 10.257, 15.386], [5.851, 7.983, 16.783], [7.997, 7.036, 19.241], [0.944, 5.946, 22.946], [2.702, 9.906, 22.569], [7.929, 1.913, 19.18], [9.693, 3.191, 21.175], [0.908, 7.255, 19.324], [2.554, 4.972, 15.491], [7.023, 9.695, 15.38], [10.658, 10.44, 15.458], [6.586, 4.059, 17.158], [6.651, 4.856, 19.166], [6.388, 6.157, 15.08], [7.898, 7.088, 13.63], [1.663, 8.431, 15.554], [10.356, 7.311, 14.379], [0.636, 1.113, 11.021], [0.477, 4.619, 11.01], [10.168, 6.892, 17.024]]}, "run_times": ["melt and quench of 2 cells with the learned potential PET-MAD, 64 runs (157 atoms): 2,708 to 5,599 s each on 4 vCPUs (AMD EPYC, Intel Xeon).", "r²SCAN relaxation, 125 runs (157 atoms): 108 to 845 s each on 16 vCPUs (AMD EPYC, Intel Xeon).", "HSE06 single point, 4 runs (157 atoms): 424 to 968 s each on 16 vCPUs (AMD EPYC, Intel Xeon)."]}